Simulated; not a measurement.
{"material": "amorphous Hf₀.₅Si₀.₅O₁.₄₅N₀.₃₆ on 4H-SiC", "family": "amorphous insulators on GaN and silicon carbide", "design": {"channel": "4H-SiC", "host": "Si", "guest": "Hf", "share": 0.5, "nitrogen": 0.2}, "what": "band alignment of amorphous Hf₀.₅Si₀.₅O₁.₄₅N₀.₃₆ on 4H-SiC(0001)", "method": "The line-up is the mean of 10 stacks in r²SCAN, and the insulator's edges are the median of 6 vibrating cells in dielectric-dependent PBE0. All were quenched with the learned potential PET-MAD. The channel's edges are HSE06's, with spin–orbit coupling. The code is our DFT code, but for the channel's lattice and spin–orbit shift and the permittivity, which are VASP's. The interfaces are abrupt, with no interlayer. A stack has a gap if r²SCAN gives it over 0.3 eV at its one k-point. The others are averaged in, and the barriers are unsound if they are the majority. The optical permittivity is from r²SCAN in VASP.", "check_against_measurements": {"summary": "Barriers for holes were compared with 18 photoemission values from three groups, mostly of simple oxides on GaN. A change of insulator within one group's values was 0.63 eV off, against 1.03 eV for predicting no change, but among the metal oxides alone it was hardly better than predicting no change. Barriers for electrons failed the same check (1.6 eV off, no better than no change), and oxynitrides, the interface's own dipole and the other properties are unchecked.", "properties": {"barrier for holes": {"bar": "missed, with an error in a change of 0.63 eV, where 0.5 was allowed and predicting no change gives 1.03", "least_change_taken_as_resolved": "0.65 eV"}}, "failed": {"barrier for electrons": "an error in a change of 1.63 eV, against a bar of 0.50 and 1.60 for predicting no change"}}, "known_limit": "Against 12 measured cases on GaN and SiC, ten of this method's conduction edges were within about 0.8 eV, as often high as low. MgO's was about 3 eV too low, and that of an oxide of Al and Ti 1.5 eV too high. So a change in the barrier for electrons between insulators was no better than predicting none.", "caveats": ["By our own rule, a cell is partly crystallised if its cations' strongest Bragg peak is over half a perfect crystal's. Glassy ones have 0.15 to 0.4 of it, and some lie between.", "The hybrid's gaps of these glasses can miss those of real films by about 2 eV either way. Silica's is 9.9 eV against a measured 8.9 (Afanas'ev and Stesmans, 2000), and MgO's barriers on GaN are 2.3 eV for holes and 0.1 for electrons, against a measured 1.2 and 2.8 (Supardan and colleagues, 2019)."], "against_photoemission": "This very pair wasn't compared. In the check's Al₂Hf₂O₇ on 4H-SiC, the insulator's conduction edge over the channel's valence edge is 0.24 eV below one group's measured value, and the barrier for holes is 1.01 eV above one group's measured value. In the check's HfO₂ on 4H-SiC, the insulator's conduction edge over the channel's valence edge is 0.23 eV above one group's measured value, and the barrier for holes is 0.57 eV above one group's measured value. In the check's SiO₂ on 4H-SiC, the insulator's conduction edge over the channel's valence edge is 0.13 eV above one group's measured value, and the barrier for holes is 0.88 eV above one group's measured value. Nitrogen moves the valence edge, and this design may miss by another amount.", "percent_of_stacks_with_a_gap": 100.0, "channel_gap_ev": 3.137, "values": {"electron_barrier_ev": 1.356, "hole_barrier_ev": 1.304, "insulator_gap_ev": 5.797, "density_g_cm3": 5.659, "optical_permittivity": 3.457}, "standard_errors_of_sampling": {"electron_barrier_ev": 0.11, "hole_barrier_ev": 0.13, "insulator_gap_ev": 0.091, "density_g_cm3": 0.078, "optical_permittivity": 0.051}, "partly_crystallised_but_counted_with_the_rest": {"stacks": "0 of 10", "cells_of_the_glass": "0 of 6"}, "definitions": "The barrier for holes is the channel's valence edge less the insulator's, and that for electrons is the insulator's conduction edge less the channel's. By our own rule, the glass's valence edge passes over one filled level for every 20 anions, which in oxides usually puts it 0.2 to 0.7 eV under the highest, and with nitrogen can put it further. Its conduction edge passes over up to as many empty levels that are spread over fewer than ten atoms.", "run_times": ["r²SCAN and HSE06 on the channel's crystal in our DFT code (8 atoms): 8 s on 16 vCPUs (Intel Xeon).", "melt, quench and vibrations of the glass with PET-MAD, 6 runs (107 atoms): 2,197 to 2,683 s each on 4 vCPUs (AMD EPYC).", "r²SCAN relaxation of the glass in our DFT code, 6 runs (107 atoms): 166 to 1,080 s each on 16 vCPUs (AMD EPYC, Intel Xeon).", "levels of the glass in our DFT code, once with HSE06 and twice with dielectric-dependent PBE0, 6 runs (107 atoms): 377 to 903 s each on 16 vCPUs (AMD EPYC, Intel Xeon).", "melt and quench of the insulator on the channel with PET-MAD, 10 runs (286 atoms): 690 to 2,000 s each on 16 vCPUs (AMD EPYC, Intel Xeon).", "r²SCAN relaxation of the stack in our DFT code, 10 runs (382 atoms): 276 to 646 s each on 16 vCPUs (AMD EPYC, Intel Xeon)."]}